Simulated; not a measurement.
{"formula": "SrMgAuGe2", "space_group": "I-4m2", "property": "relaxed structure and formation energy", "method": {"name": "r²SCAN", "program": "dft", "known_error": "On alloys and other crystals with few anions or none in our tests, it missed measured formation enthalpies by 0.05 eV per atom and volumes by 1.5% on average. Its competing phases and elements may have used any of our builds. Put on one zero, their energies agreed within 0.13 meV per atom in nine of ten, but about one magnetic run in fifty ended in another state."}, "notes": ["A learned potential took the relaxation's first steps, and DFT finished it. No distortion of lower symmetry was looked for, except any that an order of spins or orbitals brings, so the crystal may be unstable against one.", "The values with spin–orbit coupling rest on a further run, with no atom moved. All the others leave it out.", "The hull is built from a list of measured and predicted phases of these elements, in the same method. Most of those were relaxed by a learned potential and then loosely by DFT, which in a few left the potential's cell as it was.", "In our tests the cohesive energies of 22 transition metals missed by 0.4 eV per atom on average, and a compound carries its elements' errors in proportion.", "The states at the Fermi level are averaged over about 0.1 eV.", "The formation energy is relative to fcc Sr (ferromagnetic in r²SCAN, unlike the real metal; the moments lower that metal by about 8 meV per Sr atom), hcp Mg, fcc Au and diamond Ge.", "Our list of phases has no other structure of this formula, so none was compared."], "structure": {"cell": {"a": 4.389, "c": 11.261}, "sites": [["Sr", "2a", 0, 0, 0], ["Mg", "2c", 0, 0.5, 0.25], ["Au", "2d", 0, 0.5, 0.75], ["Ge", "4e", 0, 0, 0.3893]], "relaxed_in": "r²SCAN", "before_relaxation": {"source": "a guess, made by putting other elements into a known structure and scaling its cell", "space_group": "I-4m2", "cell": {"a": 4.42, "c": 11.308}, "sites": [["Sr", "2a", 0, 0, 0], ["Mg", "2c", 0, 0.5, 0.25], ["Au", "2d", 0, 0.5, 0.75], ["Ge", "4e", 0, 0, 0.3895]]}}, "values": {"formation_energy_eV_per_atom": -0.589, "energy_above_hull_meV_per_atom": 18, "cohesive_energy_eV_per_atom": 3.53, "band_gap_eV": 0.0, "states_at_fermi_level_per_eV_per_atom": 0.22, "unenhanced_sommerfeld_coefficient_mJ_per_K2_per_mol_of_atoms": 0.52, "density_g_per_cm3": 6.95, "volume_Å3_per_atom": 21.7, "magnetic_order": "none", "formation_energy_with_spin_orbit_eV_per_atom": -0.597, "band_gap_with_spin_orbit_eV": 0.0, "states_at_fermi_level_with_spin_orbit_per_eV_per_atom": 0.22, "dimensions_of_bonding": 3, "is_polar": false, "nearest_neighbours_Å": {"Ge–Ge": 2.49, "Au–Ge": 2.7, "Mg–Ge": 2.7, "Sr–Ge": 3.34}, "neighbours": {"Sr": "8 Ge at 3.34 Å, 4 Mg at 3.57 Å and 4 Au at 3.57 Å", "Mg": "4 Ge at 2.70 Å, 4 Au at 3.10 Å and 4 Sr at 3.57 Å", "Au": "4 Ge at 2.70 Å, 4 Mg at 3.10 Å and 4 Sr at 3.57 Å", "Ge": "1 Ge at 2.49 Å, 2 Mg at 2.70 Å, 2 Au at 2.70 Å and 4 Sr at 3.34 Å"}, "lowest_mixture_of_other_formulas": [{"formula": "Sr2AuGe3", "space_group": "Fmmm", "share_of_atoms": 0.6, "formation_energy_eV_per_atom": -0.722, "structure_is_from": "OQMD"}, {"formula": "MgAu", "space_group": "Pm-3m", "share_of_atoms": 0.2, "formation_energy_eV_per_atom": -0.61, "structure_is_from": "the Materials Project"}, {"formula": "Mg2Ge", "space_group": "Fm-3m", "share_of_atoms": 0.15, "formation_energy_eV_per_atom": -0.351, "structure_is_from": "the Materials Project"}, {"formula": "Ge", "share_of_atoms": 0.05}], "energy_above_that_mixture_meV_per_atom": 18}, "notes_on_the_results": {"notes": ["No moments survive from a start with parallel spins."]}, "run_times": {"relaxation_and_ground_state": ["The learned potential PET-MAD, first guess at the structure, which DFT may not use (5 atoms): 14 s on 4 vCPUs (AMD EPYC).", "r²SCAN single point, 4 runs (5 atoms): from 7 s (288 k-points, light settings) to 15 s (864 k-points) on 4 vCPUs (AMD EPYC), summing to 40 s.", "r²SCAN relaxation (5 atoms, 400 k-points, 5 steps): 15 s on 4 vCPUs (AMD EPYC).", "r²SCAN single point with band energies (5 atoms, 400 k-points, bands at 184 k-points): 22 s on 4 vCPUs (AMD EPYC).", "r²SCAN single point with density of states (5 atoms, 243 k-points, 1,944-point k-mesh for the density of states): 17 s on 4 vCPUs (AMD EPYC).", "r²SCAN+SOC single point with density of states (5 atoms, 243 k-points, 1,944-point k-mesh for the density of states): 16 s on 16 vCPUs (AMD EPYC).", "Together these used 11 vCPU-minutes."]}}